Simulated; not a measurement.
{"formula": "Ac2PtZn3", "space_group": "Pmm2", "property": "relaxed structure and formation energy", "method": {"name": "r²SCAN", "program": "dft", "known_error": "On alloys and other crystals with few anions or none in our tests, it missed measured formation enthalpies by 0.05 eV per atom and volumes by 1.5% on average."}, "notes": ["A learned potential took the relaxation's first steps, and DFT finished it. No distortion of lower symmetry was looked for, except any that an order of spins or orbitals brings, so the crystal may be unstable against one.", "The values with spin–orbit coupling rest on a further run, with no atom moved. All the others leave it out.", "The hull is built from a list of measured and predicted phases of these elements, in the same method. Most of those were relaxed by a learned potential and then loosely by DFT, which in a few left the potential's cell as it was.", "In our tests the cohesive energies of 22 transition metals missed by 0.4 eV per atom on average, and a compound carries its elements' errors in proportion.", "The states at the Fermi level are averaged over about 0.1 eV.", "A label such as Ac1 counts that element's sites, in the structure's order.", "The formation energy is relative to fcc Ac, fcc Pt and hcp Zn.", "Our list of phases has no other structure of this formula, so none was compared.", "Actinium has no stable isotope, so this crystal is radioactive."], "structure": {"cell": {"a": 4.165, "b": 4.526, "c": 7.874}, "sites": [["Ac", "1a", 0, 0, 0], ["Ac", "1b", 0, 0.5, 0.4682], ["Pt", "1c", 0.5, 0, 0.3179], ["Zn", "1c", 0.5, 0, 0.6545], ["Zn", "1d", 0.5, 0.5, 0.1444], ["Zn", "1d", 0.5, 0.5, 0.8125]], "relaxed_in": "r²SCAN", "before_relaxation": {"source": "a calculated one from the Alexandria database", "space_group": "Pmm2", "cell": {"a": 4.11, "b": 4.586, "c": 7.957}, "sites": [["Ac", "1a", 0, 0, 0], ["Ac", "1b", 0, 0.5, 0.4645], ["Pt", "1c", 0.5, 0, 0.3151], ["Zn", "1c", 0.5, 0, 0.6524], ["Zn", "1d", 0.5, 0.5, 0.1422], ["Zn", "1d", 0.5, 0.5, 0.8103]]}}, "values": {"formation_energy_eV_per_atom": -0.64, "energy_above_hull_meV_per_atom": 8, "cohesive_energy_eV_per_atom": 3.5, "band_gap_eV": 0.0, "states_at_fermi_level_per_eV_per_atom": 0.66, "unenhanced_sommerfeld_coefficient_mJ_per_K2_per_mol_of_atoms": 1.55, "density_g_per_cm3": 9.46, "volume_Å3_per_atom": 24.74, "magnetic_order": "none", "formation_energy_with_spin_orbit_eV_per_atom": -0.639, "band_gap_with_spin_orbit_eV": 0.0, "states_at_fermi_level_with_spin_orbit_per_eV_per_atom": 0.64, "dimensions_of_bonding": 3, "is_polar": true, "nearest_neighbours_Å": {"Zn–Zn": 2.58, "Pt–Zn": 2.64, "Ac–Pt": 3.26, "Ac–Zn": 3.28}, "neighbours": {"Ac1": "2 Pt at 3.26 Å, 10 Zn (4 at 3.28, 4 at 3.41 and 2 at 3.43 Å) and 2 Ac at 4.17 Å", "Ac2": "8 Zn (2 at 3.29, 4 at 3.41 and 2 at 3.42 Å), 4 Pt at 3.30 Å and 2 Ac at 4.17 Å", "Pt": "3 Zn (2 at 2.64 and 1 at 2.65 Å) and 6 Ac (2 at 3.26 and 4 at 3.30 Å)", "Zn1": "2 Zn at 2.58 Å, 1 Pt at 2.65 Å and 6 Ac (4 at 3.41 and 2 at 3.43 Å)", "Zn2": "1 Zn at 2.61 Å, 2 Pt at 2.64 Å and 6 Ac (4 at 3.28 and 2 at 3.29 Å)", "Zn3": "3 Zn (2 at 2.58 and 1 at 2.61 Å) and 6 Ac (4 at 3.41 and 2 at 3.42 Å)"}, "lowest_mixture_of_other_formulas": [{"formula": "AcZn4", "space_group": "Cmcm", "share_of_atoms": 0.583, "formation_energy_eV_per_atom": -0.332, "structure_is_by_analogy": true}, {"formula": "Ac6Pt5", "space_group": "C2/m", "share_of_atoms": 0.367, "formation_energy_eV_per_atom": -1.196, "structure_is_from": "Alexandria"}, {"formula": "AcZn2", "space_group": "Imma", "share_of_atoms": 0.05, "formation_energy_eV_per_atom": -0.329, "structure_is_by_analogy": true}], "energy_above_that_mixture_meV_per_atom": 8}, "notes_on_the_results": {"notes": ["No lower state came from starting with parallel or opposed spins."]}, "run_times": {"relaxation_and_ground_state": ["The learned potential PET-MAD, first guess at the structure, which DFT may not use (6 atoms): 10 s on 4 vCPUs (AMD EPYC).", "r²SCAN single point, 9 runs: from 25 s (6 atoms, 216 k-points, light settings) to 2.7 min (12 atoms, 108 k-points, spin-polarised, light settings) on 4 vCPUs (Intel Xeon), summing to 14 min.", "r²SCAN single point, 2 runs (12 atoms, 108 k-points, spin-polarised, light settings): 49 to 53 s each on 16 vCPUs (Intel Xeon).", "r²SCAN relaxation (6 atoms, 252 k-points, 5 steps): 2.8 min on 4 vCPUs (AMD EPYC).", "r²SCAN single point with band energies (6 atoms, 320 k-points, bands at 254 k-points): 18 s on 16 vCPUs (AMD EPYC).", "r²SCAN single point with density of states (6 atoms, 128 k-points, 1,024-point k-mesh for the density of states): 47 s on 4 vCPUs (Intel Xeon).", "r²SCAN+SOC single point with density of states (6 atoms, 128 k-points, 1,024-point k-mesh for the density of states): 2.0 min on 16 vCPUs (Intel Xeon).", "Together these used 2.2 vCPU-hours."]}}